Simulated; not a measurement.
{"series": "Selective deposition: OctPO₃H₂ [octylphosphonic acid] on each surface", "what_changes": "the surface", "about": "These values are gathered from the members' own records, and the series may have further members that aren't given here. A pair of members is compared in the methods that have both. The methods disagree on it if two put it in opposite orders, each by more than any stated margin, and it's otherwise too close to tell if one is within that margin. Signs are counted likewise. A percentage is null where the mean size is within the margin. Agreement between methods doesn't show that they're right.", "quantities": [{"quantity": "the whole molecule's adsorption energy, in eV", "methods_and_checks": ["Plane-wave PAW DFT on slabs in the DFT code. Learned potentials proposed the structures, r²SCAN+rVV10 converged them, and any other method is a single point on those. Energies have no zero-point terms. The fastest of the searched reactions is taken for each member, by transition-state theory at 250 °C and 10 Pa, so its sort can change along the series. No rate can exceed the gas's collisions with a site. A star marks what is bound to the surface, and an amorphous face is one small patch, whose sites may not be typical. A product can fall back until its by-product leaves, or until a further step uses it up, which is assumed to take a second. An H atom that splits off an arriving molecule on a metal is assumed not to return. This method's transition states missed our check against measurements: r²SCAN+rVV10 put 18 of 19, mostly of small molecules on silicon and metals, lower against the gas than experiments do, and was off by 0.38 eV on average (76% of their mean size, or 3.7 decades in a rate at 250 °C), and rev-vdW-DF2 by 0.30 eV (59%). A second check judged r²SCAN+rVV10's mean errors by pass marks that we fixed beforehand. Its measurements are mostly of small molecules, and its desorptions mostly of weakly bound ones, near 200 K. The 55 free-energy barriers to desorption from metals were 22% off, mostly too high, which passes, but is no better than guessing one value for all (rev-vdW-DF2 was 30% off, mostly too low, and misses). Without Au and Ag r²SCAN+rVV10's error is 32%, which would miss. The 31 on bare oxides and graphite were 18% off, which passes (rev-vdW-DF2 was 29% off, and misses). The 20 prefactors of desorption were 1.5 decades off, mostly too high, which only just passes, but is no better than guessing one value for all. The 16 free-energy barriers to a first reaction on metals were 26% off, mostly too low, which misses (rev-vdW-DF2 was 26% off, mostly too low, and misses). The 14 free-energy barriers to a layer's decomposition on metals were 51% off, mostly too high, which misses, and is no better than guessing one value for all (rev-vdW-DF2 was 50% off, and misses). The worst was four times too high, in a perfect layer that left its fragments no free site, and 3 more layers gave no value. The 10 chances that a precursor reacts at a collision were 4.2 decades off, too high in 8, which misses, and is no better than guessing one value for all (rev-vdW-DF2 was 4.0 decades off, too high in 8, and misses). About half of those references are our estimates from the dose that saturates a face, whereas the calculation is for its best site. The 12 chances that H₂ or CH₄ reacts at a collision with a metal were 1.6 decades off, too high in 12, which passes (rev-vdW-DF2 was 1.0 decades off, too high in 10, and passes). The 43 full layers' densities were 27% off, which misses. On metals the outcome was right for 42 of 43 molecules that react on heating, and 18 of 27 that leave whole, which misses. Another 5 of its slowest cases hadn't ended. No rate was checked for a precursor of Mo, Ru or Hf, on a native oxide, or for any precursor on a layer. These are calculated steps on ideal slabs, and no forecast of whether or where a film grows, even where the methods agree. A rule that we built on such steps called 22 of 50 published cases of selective deposition rightly (44%), where always saying “no selectivity” gets 25."], "members": [{"member": "amorphous HfO₂ with 6.7 OH per nm²", "note": "Its cell is the wider one.", "r²SCAN+rVV10": -2.39, "rev-vdW-DF2": -2.06, "optB88-vdW": -2.37, "HSE06-D3(BJ)": -2.52, "ωB97M-V": -2.33}, {"member": "amorphous Si₃N₄ with 4.3 NH₂ and 4.3 NH per nm²", "note": "Its cell is the wider one.", "r²SCAN+rVV10": -1.89, "rev-vdW-DF2": -1.73, "optB88-vdW": -2.02, "HSE06-D3(BJ)": -2.05, "ωB97M-V": -1.81}, {"member": "bare Cu(111)", "note": "Its cell is the wider one. The bound molecule comes within 2.1 Å of its periodic image, so its energy includes that contact.", "r²SCAN+rVV10": -1.86, "rev-vdW-DF2": -1.43, "optB88-vdW": -1.69}, {"member": "bare Mo(110)", "note": "Its cell is the wider one. The bound molecule comes within 2.9 Å of its periodic image, so its energy includes that contact.", "r²SCAN+rVV10": -2.49, "rev-vdW-DF2": -2.13, "optB88-vdW": -2.28}, {"member": "bare Ru(0001)", "note": "Its cell is the wider one. The bound molecule comes within 2.5 Å of its periodic image, so its energy includes that contact.", "r²SCAN+rVV10": -2.33, "rev-vdW-DF2": -1.88, "optB88-vdW": -2.06}, {"member": "bare TiN(100)", "note": "Its cell is the wider one. The bound molecule comes within 2.5 Å of its periodic image, so its energy includes that contact. The bound molecule's P has become five-fold, by a covalent bond to the face's N. The binding includes that addition, and no barrier to it was searched for.", "r²SCAN+rVV10": -2.24, "rev-vdW-DF2": -1.81, "optB88-vdW": -2.08}, {"member": "bare W(110)", "note": "Its cell is the wider one. The bound molecule comes within 2.0 Å of its periodic image, so its energy includes that contact.", "r²SCAN+rVV10": -2.48, "rev-vdW-DF2": -2.14, "optB88-vdW": -2.31}, {"member": "methylated amorphous SiO₂ (a model of SiOCH), with 2.8 Si–CH₃ and 1.4 OH per nm²", "note": "Its cell is the wider one.", "r²SCAN+rVV10": -1.48, "rev-vdW-DF2": -1.38, "optB88-vdW": -1.74, "HSE06-D3(BJ)": -1.61, "ωB97M-V": -1.52}]}, {"quantity": "the energy of the fastest reaction's top, from the reactants, in eV", "methods_and_checks": ["Plane-wave PAW DFT on slabs in the DFT code. Learned potentials proposed the structures, r²SCAN+rVV10 converged them, and any other method is a single point on those. Energies have no zero-point terms. The fastest of the searched reactions is taken for each member, by transition-state theory at 250 °C and 10 Pa, so its sort can change along the series. No rate can exceed the gas's collisions with a site. A star marks what is bound to the surface, and an amorphous face is one small patch, whose sites may not be typical. A product can fall back until its by-product leaves, or until a further step uses it up, which is assumed to take a second. An H atom that splits off an arriving molecule on a metal is assumed not to return. This method's transition states missed our check against measurements: r²SCAN+rVV10 put 18 of 19, mostly of small molecules on silicon and metals, lower against the gas than experiments do, and was off by 0.38 eV on average (76% of their mean size, or 3.7 decades in a rate at 250 °C), and rev-vdW-DF2 by 0.30 eV (59%). A second check judged r²SCAN+rVV10's mean errors by pass marks that we fixed beforehand. Its measurements are mostly of small molecules, and its desorptions mostly of weakly bound ones, near 200 K. The 55 free-energy barriers to desorption from metals were 22% off, mostly too high, which passes, but is no better than guessing one value for all (rev-vdW-DF2 was 30% off, mostly too low, and misses). Without Au and Ag r²SCAN+rVV10's error is 32%, which would miss. The 31 on bare oxides and graphite were 18% off, which passes (rev-vdW-DF2 was 29% off, and misses). The 20 prefactors of desorption were 1.5 decades off, mostly too high, which only just passes, but is no better than guessing one value for all. The 16 free-energy barriers to a first reaction on metals were 26% off, mostly too low, which misses (rev-vdW-DF2 was 26% off, mostly too low, and misses). The 14 free-energy barriers to a layer's decomposition on metals were 51% off, mostly too high, which misses, and is no better than guessing one value for all (rev-vdW-DF2 was 50% off, and misses). The worst was four times too high, in a perfect layer that left its fragments no free site, and 3 more layers gave no value. The 10 chances that a precursor reacts at a collision were 4.2 decades off, too high in 8, which misses, and is no better than guessing one value for all (rev-vdW-DF2 was 4.0 decades off, too high in 8, and misses). About half of those references are our estimates from the dose that saturates a face, whereas the calculation is for its best site. The 12 chances that H₂ or CH₄ reacts at a collision with a metal were 1.6 decades off, too high in 12, which passes (rev-vdW-DF2 was 1.0 decades off, too high in 10, and passes). The 43 full layers' densities were 27% off, which misses. On metals the outcome was right for 42 of 43 molecules that react on heating, and 18 of 27 that leave whole, which misses. Another 5 of its slowest cases hadn't ended. No rate was checked for a precursor of Mo, Ru or Hf, on a native oxide, or for any precursor on a layer. These are calculated steps on ideal slabs, and no forecast of whether or where a film grows, even where the methods agree. A rule that we built on such steps called 22 of 50 published cases of selective deposition rightly (44%), where always saying “no selectivity” gets 25."], "members": [{"member": "amorphous HfO₂ with 6.7 OH per nm²", "note": "OH* + OctPO₃H₂ → C₈H₁₈O₃P* + H₂O, with further changes of bonds. The path rises to its products with no saddle. Another proposed path, which might be lower, came to nothing in DFT. Bonds other than its own changed too, and the energies include that. Its cell is the wider one."}, {"member": "amorphous Si₃N₄ with 4.3 NH₂ and 4.3 NH per nm²", "note": "NH₂* + OctPO₃H₂ → C₈H₁₈O₃P* + NH₃. Bonds other than its own changed too, and the energies include that. Its cell is the wider one.", "r²SCAN+rVV10": -1.26, "rev-vdW-DF2": -1.13, "optB88-vdW": -1.43, "HSE06-D3(BJ)": -1.33, "ωB97M-V": -1.29}, {"member": "bare Cu(111)", "note": "OctPO₃H₂ → C₈H₁₈O₃P* + H*, by O–H scission. Its cell is the wider one. The bound molecule comes within 2.1 Å of its periodic image, so its energy includes that contact.", "r²SCAN+rVV10": -1.22, "rev-vdW-DF2": -0.69, "optB88-vdW": -0.9}, {"member": "bare Mo(110)", "note": "OctPO₃H₂ → C₈H₁₈O₃P* + H*, by O–H scission. Its cell is the wider one. The bound molecule comes within 2.9 Å of its periodic image, so its energy includes that contact.", "r²SCAN+rVV10": -2.35, "rev-vdW-DF2": -2.0, "optB88-vdW": -2.13}, {"member": "bare Ru(0001)", "note": "OctPO₃H₂ → C₈H₁₈O₃P* + H*, by O–H scission. Its cell is the wider one. The bound molecule comes within 2.5 Å of its periodic image, so its energy includes that contact.", "r²SCAN+rVV10": -2.04, "rev-vdW-DF2": -1.55, "optB88-vdW": -1.7}, {"member": "bare TiN(100)", "note": "OctPO₃H₂ → C₈H₁₈O₃P* + H*, by O–H scission, with the H going to the face's N. A path with no barrier was found. Its cell is the wider one. The bound molecule comes within 2.5 Å of its periodic image, so its energy includes that contact. The bound molecule's P has become five-fold, by a covalent bond to the face's N. The binding includes that addition, and no barrier to it was searched for."}, {"member": "bare W(110)", "note": "OctPO₃H₂ → C₈H₁₈O₃P* + H*, by O–H scission. Its cell is the wider one. The bound molecule comes within 2.0 Å of its periodic image, so its energy includes that contact.", "r²SCAN+rVV10": -2.28, "rev-vdW-DF2": -1.93, "optB88-vdW": -2.08}, {"member": "methylated amorphous SiO₂ (a model of SiOCH), with 2.8 Si–CH₃ and 1.4 OH per nm²", "note": "OH* + OctPO₃H₂ → C₈H₁₈O₃P* + H₂O. In r²SCAN+rVV10 its products lie 0.23 eV above that top, which can matter more to its rate. Its cell is the wider one.", "r²SCAN+rVV10": -0.72, "rev-vdW-DF2": -0.59, "optB88-vdW": -0.89, "HSE06-D3(BJ)": -0.75, "ωB97M-V": -0.77}]}, {"quantity": "the fastest reaction's effective free-energy barrier G at 250 °C and 10 Pa, in eV, such that its rate for a site is (kT/h) exp(−G/kT)"}, {"quantity": "the fastest reaction's barrier from the bound molecule, in eV"}]}